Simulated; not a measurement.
{"formula": "Cs3VBr7", "space_group": "P4/mbm", "property": "magnetic ordering temperature, exchange couplings and magnons", "method": {"name": "r²SCAN+U+rVV10 (U = 1 eV on V) fit to collinear orders' energies, with a classical Monte Carlo", "program": "The DFT code and UppASD 6.0.2", "known_error": "On oxides and fluorides with a U it was mostly too low, and came within a quarter of the measured ordering temperature for 7 of 9 in our first test but only 1 of 11 in a second, where it gave 0.1 to 2 times the measured one, and it was far too high for a ferromagnetic iodide."}, "notes": ["These values belong to the calculated collinear order, which may well not be the real one, and another order would have others.", "The couplings are from the energies of collinear orders, with the relaxed crystal held. 9 runs were made, in cells of up to 44 atoms. The k-meshes have 12 to 24 points.", "The Curie–Weiss temperature is much rougher than an ordering temperature, and can have the wrong sign where couplings compete.", "With the same couplings, quantum spins S would have mean-field and Curie–Weiss temperatures (S + 1)/S times as large as these classical ones.", "With a U the couplings and magnons may still be too strong. Classical spins order too low, which can hide that in the temperature.", "The remaining notes are on the crystal's structure and ground state.", "In our tests on five chlorides and bromides, the gap in r²SCAN with a U was up to 1.5 eV too narrow.", "r²SCAN+U+rVV10 can choose the wrong magnetic order, or give one to a crystal that really has none.", "A U can give moments to a compound with one d electron that really has none, as it does the metal SrVO₃, and VO₂, whose ions really pair."], "caution": "Some of these results are doubtful; see the notes after them.", "values": {"curie_temperature_K": null}, "structure": {"cell": {"a": 10.388, "c": 7.403}, "sites": [["Cs", "2a", 0, 0, 0], ["Cs", "4h", 0.1766, 0.6766, 0.5], ["V", "2d", 0, 0.5, 0], ["Br", "2b", 0, 0, 0.5], ["Br", "4g", 0.1694, 0.6694, 0], ["Br", "8k", 0.381, 0.881, 0.2363]], "relaxed_in": "r²SCAN+U+rVV10 (U = 1 eV on V)", "starting_structure": "a calculated one from the Alexandria database"}, "ground_state": {"method": "r²SCAN+U+rVV10", "program": "dft", "energy_above_hull_meV_per_atom": 48, "magnetic_order": "ferromagnetic", "kind_of_order_is_decided_in_this_method": false}, "notes_on_the_results": {"notes": ["The fit is too poor for any of the figures below to be given as a value. Such a misfit comes from couplings of more than two spins, from orbitals that are filled differently in different orders, or from longer couplings than could be fitted.", "They are fitted to E = −Σ J e·e over pairs of unit vectors, so a positive J favours parallel spins. There are 2 couplings, out to 7.4 Å, which take in those of longer bonds. The fit misses the energies by 0.04 meV per spin, where those energies span 0.38 meV per spin. The spins are V 1.0 μB, by the orders' net moments.", "The chief couplings in meV, each with the first atom's number of such neighbours: V–V −0.05 (4 at 7.35 Å), −0.07 (2 at 7.40 Å).", "All of one atom's couplings add up to: V −0.35 meV.", "Cooled in UppASD, the model ends in another collinear order, 0.35 meV per spin below this order. In that state the V–V pairs at 7.35 Å that are parallel in this order have a mean cosine of −1.00, and the V–V pairs at 7.40 Å that are parallel in this order have a mean cosine of −1.00.", "In a classical Monte Carlo (UppASD) the cooled state orders at 0.96 K, against 1.3 K in mean field. That state isn't the collinear order that was calculated. The Curie–Weiss temperature is −1.3 K for these classical spins.", "The remaining notes are on the crystal's structure and ground state.", "The magnetic order is undecided, since the lowest states are too close to rank with confidence. The spins lie 7.3 Å or more apart and hardly couple, so they would be paramagnetic at all but the lowest temperatures.", "The gap depends on the order: in r²SCAN+U+rVV10 and on the same k-points, another state, with opposed spins and no net moment, has a gap that is 0.23 eV wider."]}, "run_times": {"this_property": ["r²SCAN+U+rVV10 single point, 9 runs (spin-polarised): from 7 s (22 atoms, 24 k-points) to 52 s (44 atoms, 12 k-points) on 16 vCPUs, summing to 4.4 min.", "UppASD, classical Heisenberg Monte Carlo temperature scan with the model's ground state (2 spins and 6 couplings per cell, supercells of some thousands of spins): 23 s on 16 vCPUs (AMD EPYC).", "Together these used 77 vCPU-minutes."]}}